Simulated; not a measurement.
{"material": "amorphous Zr₁O₁.₂₂N₀.₅₂ on Si₃Ge", "family": "amorphous insulators on silicon, germanium and other cubic channels", "design": {"channel": "Si3Ge", "host": "Zr", "guest": null, "share": 0.2, "nitrogen": 0.3}, "what": "one periodic stack of amorphous Zr₁O₁.₂₂N₀.₅₂ and Si₃Ge(001), with two interfaces", "formula": "Zr42Ge24N26O61Si64", "method": "A stack is periodic, with two abrupt interfaces on Si₃Ge(001), and has no native oxide, interlayer, hydrogen or fixed charge. The insulator has just enough extra anions to take the electrons of the faces' cut bonds. The channel is an unstrained, ordered cell of eight atoms, and not a random alloy. The insulator was melted and quenched between the faces by the learned potential PET-MAD, with every mass set to 25 u, under restraints that keep the channel whole, its back bonds free of anions, the anions apart and the film unpolarised. Then r²SCAN relaxed it for up to about eight steps at one k-point, with the channel's inner planes held, and lined up the two sides by the potentials at their atoms. The insulator's edges are medians over 6 cells of the glass alone, which PET-MAD quenched and r²SCAN relaxed. They are from PBE0 with 1/ε∞ of exact exchange, in one snapshot of PET-MAD's zero-point and 300 K vibrations. The channel's edges are HSE06's at r²SCAN's lattice, with the valence edge raised as spin–orbit coupling raises r²SCAN's. The code is our DFT code, but for the channel's lattice and spin–orbit shift and the glass's ε∞, which are VASP's.", "check_against_measurements": {"summary": "This method failed its check, against internal photoemission from one group on 12 channels and photoemission from seven groups on silicon. Between channels, a change in the insulator's conduction edge over the channel's valence edge was 0.68 eV off (root mean square), where 0.5 was allowed and predicting no change gives 0.70. A change of insulator was 0.69 eV off for electrons, against 0.64, and 0.87 for holes, against 0.92. Without silica, both were about twice as far off as predicting no change. Against internal photoemission, the conduction edges of insulators other than silica lay 0.5 eV too low on silicon, on average, and 0.5 eV too high on germanium. Barriers for holes were 0.7 eV too high on average, and Al₂O₃'s and HfO₂'s on silicon 0.9 to 2.3 eV too high. Nine of the alloy channels weren't compared, SiGe among them. The channel's gap, which the barrier for electrons subtracts, is unchecked, as are the density, the permittivity and the bonds.", "properties": {}}, "caveats": ["The potential feels no long-range field, and it sets where the ions near the interface end up, and so the interface's dipole. Melting eight pairs again in r²SCAN moved their mean barriers by up to 0.7 eV, and the standard errors leave that out.", "A stack has a gap if r²SCAN gives it over 0.3 eV at its one k-point. The others are averaged in, and the mean is unsound if they are the majority.", "By our own rule, a cell is partly crystallised if its cations' strongest Bragg peak is over half a perfect crystal's. Glassy ones have 0.15 to 0.4 of it, and some lie between.", "The hybrid's gaps of these glasses can miss those of real films by about 2 eV either way. Silica's is 9.9 eV against a measured 8.9 (Afanas'ev and Stesmans, 2000)."], "against_photoemission": "This very pair wasn't compared. In the check's ZrO₂ on Si, the insulator's conduction edge over the channel's valence edge is 0.57 eV below the median of 3 series of measurements (whose values span 1.0 eV), and the barrier for holes is 0.30 eV above the median of 3 series of measurements (whose values span 0.6 eV). Nitrogen moves the valence edge, and this design may miss by another amount.", "this_stack": {"electron_barrier_ev": null, "hole_barrier_ev": null, "r2scan_gap_at_one_k_point_ev": 0.689}, "mean_of_all_stacks": {"electron_barrier_ev": null, "hole_barrier_ev": null, "percent_with_a_gap": 80.0}, "partly_crystallised": false, "strongest_bragg_peak_of_the_cations": 0.277, "mean_atom_of_the_channel_faces": {"bonds_to_insulator_anions": 1.875, "bonds_to_insulator_cations": 0.0, "bonds_along_the_face": 0.0, "share_with_under_four_bonds": 0.125}, "largest_force_left_ev_angstrom": 0.058, "quench_ps": 13.8, "structure_from_learned_potential": {"lattice_angstrom": [[10.99, 0.0, 0.0], [0.0, 10.99, 0.0], [0.0, 0.0, 30.091]], "sites_fractional": [["Si", 0.9909, 0.9596, 0.4438], ["Si", 0.2493, 0.2656, 0.4548], ["Si", 0.0194, 0.516, 0.4689], ["Si", 0.2465, 0.6873, 0.466], ["Si", 0.5114, 0.0322, 0.46], ["Si", 0.756, 0.2073, 0.4644], ["Si", 0.5163, 0.5149, 0.4674], ["Si", 0.7697, 0.8136, 0.4651], ["Ge", 0.109, 0.3804, 0.413], ["Si", 0.3765, 0.1358, 0.4128], ["Ge", 0.1527, 0.8499, 0.4155], ["Si", 0.3804, 0.6055, 0.4124], ["Ge", 0.6411, 0.3725, 0.423], ["Si", 0.883, 0.1184, 0.4095], ["Ge", 0.6159, 0.8802, 0.4124], ["Si", 0.8724, 0.637, 0.4241], ["Si", 0.9989, 0.2483, 0.3647], ["Ge", 0.2548, 0.0005, 0.3671], ["Si", 0.9975, 0.746, 0.3695], ["Ge", 0.2476, 0.4964, 0.3649], ["Si", 0.5083, 0.2583, 0.3687], ["Ge", 0.747, 0.9997, 0.3641], ["Si", 0.4965, 0.7447, 0.3671], ["Ge", 0.7562, 0.5048, 0.3715], ["Si", 0.1236, 0.1264, 0.3196], ["Si", 0.3764, 0.3736, 0.3196], ["Si", 0.1236, 0.6264, 0.3196], ["Si", 0.3764, 0.8736, 0.3196], ["Si", 0.6236, 0.1264, 0.3196], ["Si", 0.8764, 0.3736, 0.3196], ["Si", 0.6236, 0.6264, 0.3196], ["Si", 0.8764, 0.8736, 0.3196], ["Si", 0.9986, 0.0014, 0.2749], ["Si", 0.2514, 0.2486, 0.2749], ["Si", 0.9986, 0.5014, 0.2749], ["Si", 0.2514, 0.7486, 0.2749], ["Si", 0.4986, 0.0014, 0.2749], ["Si", 0.7514, 0.2486, 0.2749], ["Si", 0.4986, 0.5014, 0.2749], ["Si", 0.7514, 0.7486, 0.2749], ["Ge", 0.1236, 0.3736, 0.2293], ["Si", 0.3764, 0.1264, 0.2293], ["Ge", 0.1236, 0.8736, 0.2293], ["Si", 0.3764, 0.6264, 0.2293], ["Ge", 0.6236, 0.3736, 0.2293], ["Si", 0.8764, 0.1264, 0.2293], ["Ge", 0.6236, 0.8736, 0.2293], ["Si", 0.8764, 0.6264, 0.2293], ["Si", 0.9986, 0.2486, 0.1826], ["Ge", 0.2514, 0.0014, 0.1826], ["Si", 0.9986, 0.7486, 0.1826], ["Ge", 0.2514, 0.5014, 0.1826], ["Si", 0.4986, 0.2486, 0.1826], ["Ge", 0.7514, 0.0014, 0.1826], ["Si", 0.4986, 0.7486, 0.1826], ["Ge", 0.7514, 0.5014, 0.1826], ["Si", 0.1236, 0.1264, 0.137], ["Si", 0.3764, 0.3736, 0.137], ["Si", 0.1236, 0.6264, 0.137], ["Si", 0.3764, 0.8736, 0.137], ["Si", 0.6236, 0.1264, 0.137], ["Si", 0.8764, 0.3736, 0.137], ["Si", 0.6236, 0.6264, 0.137], ["Si", 0.8764, 0.8736, 0.137], ["Si", 0.0004, 0.0022, 0.0928], ["Si", 0.2489, 0.2484, 0.0896], ["Si", 0.0112, 0.4929, 0.0939], ["Si", 0.2534, 0.7458, 0.0912], ["Si", 0.4889, 0.0129, 0.0892], ["Si", 0.7482, 0.2485, 0.0915], ["Si", 0.496, 0.5044, 0.0905], ["Si", 0.7452, 0.7535, 0.0925], ["Ge", 0.1292, 0.3727, 0.0409], ["Si", 0.3617, 0.1335, 0.0374], ["Ge", 0.1232, 0.8715, 0.0486], ["Si", 0.3808, 0.6345, 0.0415], ["Ge", 0.6108, 0.3652, 0.0457], ["Si", 0.8888, 0.1374, 0.0471], ["Ge", 0.6119, 0.8838, 0.0451], ["Si", 0.8882, 0.6258, 0.0564], ["Si", 0.9729, 0.281, 0.9951], ["Ge", 0.2359, 0.9797, 0.9927], ["Si", 0.9836, 0.7581, 0.0062], ["Ge", 0.2713, 0.4906, 0.993], ["Si", 0.4781, 0.2701, 0.9892], ["Ge", 0.7736, 0.9987, 0.004], ["Si", 0.4629, 0.7954, 0.9939], ["Ge", 0.7692, 0.4927, 0.0147], ["Zr", 0.3034, 0.4355, 0.8956], ["Zr", 0.0437, 0.5287, 0.7934], ["N", 0.8946, 0.3961, 0.8277], ["O", 0.7914, 0.8007, 0.6104], ["O", 0.3815, 0.8984, 0.7672], ["N", 0.6174, 0.0211, 0.6054], ["O", 0.2211, 0.2788, 0.8716], ["O", 0.2873, 0.8152, 0.6145], ["O", 0.1171, 0.0103, 0.9516], ["O", 0.594, 0.811, 0.6624], ["Zr", 0.8163, 0.8117, 0.833], ["Zr", 0.6298, 0.0786, 0.906], ["N", 0.1924, 0.6201, 0.7717], ["Zr", 0.5531, 0.5458, 0.941], ["O", 0.4214, 0.9347, 0.6874], ["O", 0.63, 0.9026, 0.7572], ["Zr", 0.8223, 0.224, 0.8188], ["N", 0.1971, 0.5317, 0.9407], ["N", 0.8829, 0.9067, 0.693], ["O", 0.5533, 0.5489, 0.621], ["O", 0.1581, 0.9541, 0.6853], ["Zr", 0.8009, 0.3113, 0.6616], ["O", 0.4853, 0.168, 0.7], ["O", 0.9644, 0.9164, 0.8659], ["N", 0.7111, 0.361, 0.7186], ["O", 0.686, 0.4459, 0.5514], ["N", 0.8284, 0.5166, 0.639], ["Zr", 0.5166, 0.419, 0.5762], ["O", 0.9278, 0.5578, 0.7394], ["O", 0.3114, 0.5165, 0.5843], ["N", 0.6999, 0.8547, 0.5157], ["Zr", 0.0467, 0.8409, 0.7139], ["N", 0.6339, 0.5019, 0.885], ["N", 0.4269, 0.1414, 0.7881], ["O", 0.3688, 0.6724, 0.6859], ["O", 0.7244, 0.6462, 0.8122], ["N", 0.9741, 0.1583, 0.8584], ["Zr", 0.7869, 0.0135, 0.7379], ["O", 0.8627, 0.3763, 0.9908], ["N", 0.3497, 0.8767, 0.9691], ["O", 0.8245, 0.192, 0.5133], ["O", 0.1374, 0.491, 0.8575], ["Zr", 0.5603, 0.2775, 0.7508], ["O", 0.6948, 0.9424, 0.8479], ["O", 0.4893, 0.2228, 0.5608], ["N", 0.2573, 0.2824, 0.5093], ["O", 0.0802, 0.5382, 0.6019], ["Zr", 0.737, 0.5219, 0.749], ["N", 0.9115, 0.8769, 0.4797], ["O", 0.8531, 0.012, 0.5656], ["Zr", 0.9853, 0.1648, 0.5671], ["O", 0.4775, 0.9918, 0.882], ["O", 0.4442, 0.6451, 0.7678], ["O", 0.8725, 0.638, 0.5435], ["Zr", 0.5218, 0.9557, 0.8138], ["O", 0.9647, 0.6532, 0.8384], ["O", 0.087, 0.7, 0.674], ["O", 0.1323, 0.2968, 0.5869], ["N", 0.7812, 0.0052, 0.9421], ["Zr", 0.0014, 0.5244, 0.6685], ["Zr", 0.6835, 0.6547, 0.6391], ["Zr", 0.0338, 0.0184, 0.8081], ["O", 0.0168, 0.724, 0.9557], ["O", 0.896, 0.8966, 0.7813], ["Zr", 0.5224, 0.5746, 0.8316], ["O", 0.521, 0.7615, 0.5787], ["O", 0.6399, 0.3059, 0.6245], ["O", 0.7997, 0.7243, 0.8939], ["Zr", 0.2446, 0.6363, 0.6319], ["O", 0.4166, 0.5986, 0.8955], ["N", 0.6351, 0.1149, 0.4743], ["Zr", 0.0892, 0.6458, 0.8993], ["Zr", 0.9682, 0.0448, 0.9151], ["N", 0.7196, 0.5966, 0.9717], ["N", 0.4703, 0.7804, 0.8368], ["O", 0.2218, 0.1937, 0.6965], ["O", 0.3849, 0.3686, 0.7507], ["O", 0.9446, 0.4877, 0.9093], ["N", 0.9919, 0.3364, 0.6833], ["Zr", 0.3172, 0.5364, 0.7313], ["Zr", 0.8162, 0.9798, 0.6341], ["O", 0.8598, 0.8462, 0.0007], ["O", 0.3311, 0.7517, 0.5026], ["Zr", 0.2994, 0.2734, 0.8041], ["Zr", 0.5048, 0.7844, 0.7208], ["Zr", 0.3431, 0.1234, 0.5427], ["O", 0.7643, 0.1199, 0.6791], ["N", 0.4071, 0.3946, 0.9621], ["Zr", 0.8533, 0.4698, 0.5674], ["O", 0.044, 0.8424, 0.5855], ["N", 0.9297, 0.1305, 0.766], ["Zr", 0.0305, 0.3383, 0.8812], ["O", 0.6056, 0.4409, 0.7903], ["O", 0.1816, 0.1217, 0.7809], ["Zr", 0.4703, 0.8941, 0.6206], ["N", 0.1498, 0.5838, 0.4901], ["O", 0.5795, 0.6447, 0.4804], ["N", 0.544, 0.7499, 0.9465], ["N", 0.2096, 0.4851, 0.6773], ["Zr", 0.1582, 0.9551, 0.613], ["O", 0.3553, 0.0554, 0.6082], ["O", 0.1326, 0.8751, 0.7782], ["O", 0.9998, 0.2362, 0.9437], ["Zr", 0.8109, 0.5362, 0.8672], ["Zr", 0.5102, 0.7879, 0.5154], ["Zr", 0.5216, 0.1754, 0.6311], ["Zr", 0.2197, 0.3221, 0.6462], ["Zr", 0.342, 0.0622, 0.7283], ["O", 0.3919, 0.3183, 0.629], ["Zr", 0.2761, 0.7659, 0.8026], ["O", 0.3884, 0.4308, 0.8349], ["O", 0.457, 0.4606, 0.5126], ["O", 0.653, 0.64, 0.7098], ["Zr", 0.1767, 0.4492, 0.546], ["Zr", 0.0655, 0.2342, 0.733], ["O", 0.8841, 0.2921, 0.5949], ["Zr", 0.3935, 0.8027, 0.8978], ["O", 0.997, 0.0743, 0.6248], ["O", 0.5538, 0.1827, 0.9552], ["N", 0.4593, 0.9875, 0.5131], ["O", 0.7037, 0.201, 0.8698], ["Zr", 0.8901, 0.8113, 0.5511], ["O", 0.9888, 0.4291, 0.5145], ["O", 0.6834, 0.1533, 0.7774], ["N", 0.2238, 0.7609, 0.8704], ["Zr", 0.6796, 0.0392, 0.5374], ["O", 0.1325, 0.3595, 0.7761], ["O", 0.1581, 0.0661, 0.5568], ["Zr", 0.7337, 0.7678, 0.9515]]}, "structure_after_r2scan": {"lattice_angstrom": [[10.99, 0.0, 0.0], [0.0, 10.99, 0.0], [0.0, 0.0, 30.091]], "sites_fractional": [["Si", 0.9865, 0.9542, 0.4428], ["Si", 0.2485, 0.2698, 0.4532], ["Si", 0.0164, 0.5177, 0.4669], ["Si", 0.244, 0.6877, 0.4624], ["Si", 0.5105, 0.0355, 0.4576], ["Si", 0.7586, 0.2035, 0.4626], ["Si", 0.5192, 0.516, 0.4649], ["Si", 0.7593, 0.8101, 0.4632], ["Ge", 0.1033, 0.3805, 0.4118], ["Si", 0.3751, 0.1384, 0.4111], ["Ge", 0.1522, 0.8507, 0.4151], ["Si", 0.3799, 0.6018, 0.4114], ["Ge", 0.6465, 0.3735, 0.423], ["Si", 0.882, 0.1143, 0.4077], ["Ge", 0.6103, 0.88, 0.4111], ["Si", 0.8683, 0.6383, 0.4237], ["Si", 0.9974, 0.2457, 0.3637], ["Ge", 0.2538, 0.0007, 0.3664], ["Si", 0.9957, 0.7464, 0.3693], ["Ge", 0.2459, 0.4948, 0.3642], ["Si", 0.5099, 0.2612, 0.3684], ["Ge", 0.7449, 0.9975, 0.3631], ["Si", 0.4937, 0.7422, 0.3661], ["Ge", 0.7574, 0.5058, 0.37], ["Si", 0.1236, 0.1264, 0.3196], ["Si", 0.3764, 0.3736, 0.3196], ["Si", 0.1236, 0.6264, 0.3196], ["Si", 0.3764, 0.8736, 0.3196], ["Si", 0.6236, 0.1264, 0.3196], ["Si", 0.8764, 0.3736, 0.3196], ["Si", 0.6236, 0.6264, 0.3196], ["Si", 0.8764, 0.8736, 0.3196], ["Si", 0.9986, 0.0014, 0.2749], ["Si", 0.2514, 0.2486, 0.2749], ["Si", 0.9986, 0.5014, 0.2749], ["Si", 0.2514, 0.7486, 0.2749], ["Si", 0.4986, 0.0014, 0.2749], ["Si", 0.7514, 0.2486, 0.2749], ["Si", 0.4986, 0.5014, 0.2749], ["Si", 0.7514, 0.7486, 0.2749], ["Ge", 0.1236, 0.3736, 0.2293], ["Si", 0.3764, 0.1264, 0.2293], ["Ge", 0.1236, 0.8736, 0.2293], ["Si", 0.3764, 0.6264, 0.2293], ["Ge", 0.6236, 0.3736, 0.2293], ["Si", 0.8764, 0.1264, 0.2293], ["Ge", 0.6236, 0.8736, 0.2293], ["Si", 0.8764, 0.6264, 0.2293], ["Si", 0.9986, 0.2486, 0.1826], ["Ge", 0.2514, 0.0014, 0.1826], ["Si", 0.9986, 0.7486, 0.1826], ["Ge", 0.2514, 0.5014, 0.1826], ["Si", 0.4986, 0.2486, 0.1826], ["Ge", 0.7514, 0.0014, 0.1826], ["Si", 0.4986, 0.7486, 0.1826], ["Ge", 0.7514, 0.5014, 0.1826], ["Si", 0.1236, 0.1264, 0.137], ["Si", 0.3764, 0.3736, 0.137], ["Si", 0.1236, 0.6264, 0.137], ["Si", 0.3764, 0.8736, 0.137], ["Si", 0.6236, 0.1264, 0.137], ["Si", 0.8764, 0.3736, 0.137], ["Si", 0.6236, 0.6264, 0.137], ["Si", 0.8764, 0.8736, 0.137], ["Si", 0.0016, 0.0009, 0.0927], ["Si", 0.2486, 0.2475, 0.0892], ["Si", 0.0107, 0.4931, 0.0937], ["Si", 0.2525, 0.7461, 0.0913], ["Si", 0.4904, 0.011, 0.0885], ["Si", 0.7486, 0.2486, 0.0911], ["Si", 0.4968, 0.5035, 0.0902], ["Si", 0.7474, 0.7515, 0.0919], ["Ge", 0.1275, 0.3722, 0.0404], ["Si", 0.3619, 0.132, 0.0367], ["Ge", 0.1238, 0.8716, 0.0478], ["Si", 0.3796, 0.6336, 0.0413], ["Ge", 0.612, 0.3663, 0.0445], ["Si", 0.8889, 0.1345, 0.0467], ["Ge", 0.6142, 0.8798, 0.0436], ["Si", 0.8884, 0.6232, 0.0545], ["Si", 0.9716, 0.2779, 0.9949], ["Ge", 0.2382, 0.9775, 0.9913], ["Si", 0.986, 0.7565, 0.0054], ["Ge", 0.2715, 0.4889, 0.9923], ["Si", 0.479, 0.2692, 0.9895], ["Ge", 0.776, 0.9953, 0.0028], ["Si", 0.4627, 0.791, 0.9932], ["Ge", 0.7718, 0.4896, 0.0118], ["Zr", 0.3081, 0.4301, 0.896], ["Zr", 0.0432, 0.5263, 0.7939], ["N", 0.8933, 0.396, 0.8285], ["O", 0.7828, 0.7964, 0.6086], ["O", 0.3819, 0.8986, 0.7676], ["N", 0.6104, 0.0192, 0.605], ["O", 0.2226, 0.2766, 0.8705], ["O", 0.277, 0.8172, 0.6144], ["O", 0.1202, 0.0058, 0.9495], ["O", 0.5846, 0.8067, 0.661], ["Zr", 0.8181, 0.8105, 0.8321], ["Zr", 0.6297, 0.0799, 0.906], ["N", 0.1859, 0.6209, 0.7689], ["Zr", 0.5557, 0.5397, 0.9404], ["O", 0.4136, 0.9335, 0.6875], ["O", 0.6277, 0.9009, 0.7558], ["Zr", 0.8234, 0.2227, 0.8192], ["N", 0.1954, 0.5212, 0.9393], ["N", 0.8737, 0.9014, 0.6914], ["O", 0.5594, 0.5505, 0.616], ["O", 0.1422, 0.9506, 0.6832], ["Zr", 0.7983, 0.3081, 0.6607], ["O", 0.4812, 0.1697, 0.6991], ["O", 0.9648, 0.917, 0.8644], ["N", 0.7079, 0.3622, 0.7171], ["O", 0.6934, 0.4379, 0.5482], ["N", 0.8272, 0.5141, 0.6389], ["Zr", 0.5266, 0.415, 0.5728], ["O", 0.9256, 0.5534, 0.7394], ["O", 0.3024, 0.5271, 0.5814], ["N", 0.693, 0.8568, 0.5135], ["Zr", 0.0381, 0.8366, 0.7143], ["N", 0.6314, 0.498, 0.8829], ["N", 0.4271, 0.1424, 0.7876], ["O", 0.3648, 0.6686, 0.6838], ["O", 0.7256, 0.6431, 0.8122], ["N", 0.9756, 0.158, 0.858], ["Zr", 0.7845, 0.0114, 0.7377], ["O", 0.8584, 0.3683, 0.9875], ["N", 0.3516, 0.8735, 0.9677], ["O", 0.8306, 0.1883, 0.5106], ["O", 0.1383, 0.4881, 0.8564], ["Zr", 0.5593, 0.2772, 0.7503], ["O", 0.698, 0.9433, 0.8449], ["O", 0.4931, 0.2175, 0.5581], ["N", 0.2569, 0.2825, 0.5076], ["O", 0.0697, 0.5366, 0.5994], ["Zr", 0.7347, 0.5218, 0.7493], ["N", 0.9053, 0.8652, 0.4757], ["O", 0.8432, 0.0097, 0.5639], ["Zr", 0.9777, 0.1628, 0.5651], ["O", 0.4806, 0.9894, 0.8817], ["O", 0.4349, 0.6458, 0.767], ["O", 0.8666, 0.6374, 0.5395], ["Zr", 0.5226, 0.9544, 0.8137], ["O", 0.9654, 0.6514, 0.8389], ["O", 0.079, 0.6976, 0.6727], ["O", 0.1268, 0.2984, 0.5847], ["N", 0.7816, 0.0035, 0.9407], ["Zr", 0.9976, 0.5221, 0.6698], ["Zr", 0.6835, 0.6536, 0.6405], ["Zr", 0.0361, 0.0154, 0.8071], ["O", 0.0277, 0.7217, 0.9557], ["O", 0.8997, 0.8905, 0.7789], ["Zr", 0.5215, 0.5721, 0.8314], ["O", 0.5023, 0.7666, 0.576], ["O", 0.6372, 0.3031, 0.6231], ["O", 0.7988, 0.7277, 0.8932], ["Zr", 0.2371, 0.6379, 0.6308], ["O", 0.4167, 0.5948, 0.8952], ["N", 0.6356, 0.1152, 0.4721], ["Zr", 0.0911, 0.6432, 0.8987], ["Zr", 0.9693, 0.0428, 0.9149], ["N", 0.7267, 0.5898, 0.9666], ["N", 0.4722, 0.7779, 0.8361], ["O", 0.2184, 0.1897, 0.6942], ["O", 0.3814, 0.3672, 0.7491], ["O", 0.9477, 0.4869, 0.9096], ["N", 0.989, 0.3315, 0.6818], ["Zr", 0.3121, 0.5349, 0.7295], ["Zr", 0.8083, 0.9778, 0.6333], ["O", 0.8621, 0.8426, 0.9974], ["O", 0.3252, 0.7557, 0.4991], ["Zr", 0.2979, 0.275, 0.8035], ["Zr", 0.501, 0.784, 0.7207], ["Zr", 0.3408, 0.1242, 0.541], ["O", 0.761, 0.1173, 0.6785], ["N", 0.409, 0.3928, 0.9617], ["Zr", 0.8583, 0.4722, 0.5673], ["O", 0.036, 0.8435, 0.5828], ["N", 0.93, 0.1261, 0.7657], ["Zr", 0.0334, 0.3374, 0.882], ["O", 0.601, 0.4409, 0.7885], ["O", 0.1829, 0.1199, 0.7787], ["Zr", 0.4603, 0.8929, 0.6208], ["N", 0.1475, 0.5841, 0.4864], ["O", 0.5757, 0.6497, 0.477], ["N", 0.5429, 0.7424, 0.9465], ["N", 0.2045, 0.4821, 0.6748], ["Zr", 0.1485, 0.9557, 0.612], ["O", 0.3509, 0.0558, 0.6063], ["O", 0.1353, 0.8749, 0.7768], ["O", 0.0044, 0.2326, 0.9439], ["Zr", 0.8111, 0.5365, 0.8694], ["Zr", 0.5014, 0.7911, 0.5135], ["Zr", 0.5158, 0.175, 0.6306], ["Zr", 0.2155, 0.3183, 0.644], ["Zr", 0.3401, 0.0627, 0.7292], ["O", 0.3862, 0.3165, 0.624], ["Zr", 0.2752, 0.7624, 0.8012], ["O", 0.3868, 0.4302, 0.8338], ["O", 0.4629, 0.4593, 0.5103], ["O", 0.65, 0.6401, 0.7104], ["Zr", 0.1709, 0.4528, 0.5452], ["Zr", 0.0639, 0.231, 0.7318], ["O", 0.8801, 0.2921, 0.5934], ["Zr", 0.3949, 0.799, 0.8973], ["O", 0.9864, 0.0715, 0.6229], ["O", 0.5543, 0.1846, 0.9544], ["N", 0.4549, 0.9902, 0.5096], ["O", 0.7009, 0.2009, 0.8685], ["Zr", 0.8812, 0.8096, 0.5497], ["O", 0.9862, 0.4316, 0.5121], ["O", 0.6851, 0.1542, 0.7762], ["N", 0.2255, 0.7566, 0.8688], ["Zr", 0.6712, 0.0403, 0.5369], ["O", 0.1307, 0.3583, 0.7744], ["O", 0.1513, 0.0691, 0.5556], ["Zr", 0.7309, 0.766, 0.9511]]}, "definitions": "The barrier for holes is the channel's valence edge less the insulator's, and that for electrons is the insulator's conduction edge less the channel's. By our own rule, the glass's valence edge passes over one filled level for every 20 anions, which in oxides usually puts it 0.2 to 0.7 eV under the highest, and with nitrogen can put it further. Its conduction edge passes over up to as many empty levels that are spread over fewer than ten atoms.", "notes_on_the_results": {"why_null": "On silicon, melts by this potential put the conduction edges of Al₂O₃, AlN and ZrO₂ 0.9 to 1.7 eV below those from internal photoemission. Si₃Ge wasn't compared, but its faces are mostly silicon, so its barriers are left null too where the cations are mostly Al or mostly Zr."}, "run_times": ["r²SCAN and HSE06 on the channel's crystal in our DFT code (8 atoms): 120 s on 16 vCPUs (Intel Xeon).", "melt, quench and vibrations of the glass with PET-MAD, 6 runs (104 atoms): 971 to 1,063 s each on 4 vCPUs (Intel Xeon).", "r²SCAN relaxation of the glass in our DFT code, 6 runs (104 atoms): 170 to 737 s each on 16 vCPUs (AMD EPYC, Intel Xeon).", "levels of the glass in our DFT code, once with HSE06 and twice with dielectric-dependent PBE0, 6 runs (104 atoms): 196 to 288 s each on 16 vCPUs (AMD EPYC).", "melt and quench of the insulator on the channel with PET-MAD, 10 runs (217 atoms): 810 to 1,331 s each on 16 vCPUs (AMD EPYC, Intel Xeon).", "r²SCAN relaxation of the stack in our DFT code, 10 runs (217 atoms): 158 to 389 s each on 16 vCPUs (AMD EPYC, Intel Xeon)."]}